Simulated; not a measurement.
{"formula": "Ti3Ni2Pd2Sb4", "space_group": "Pm", "property": "Bader charges", "method": {"name": "r²SCAN, with Bader's analysis of the density", "program": "our DFT code", "known_error": "In our tests on over 100 crystals, our DFT code's and VASP's mean charges of an element differed by 0.01 e in the median, and by about 0.3 e at most, in perchlorates, where our DFT code's match a calculation with all the electrons."}, "notes": ["Sites are numbered by element in the order of the structure's list, and are given only where an element's atoms differ by 0.05 e or more.", "A Bader charge is not an oxidation state: in a salt it's usually smaller, and in an alloy it also counts how the atoms share the space.", "Our own script averages the atoms' charges, and gives any maximum of the density on a bond between two like atoms of a non-metal or metalloid to those atoms.", "Electrons between the atoms, as in an electride, count as an atom's unless the density has a maximum there.", "The values leave out spin–orbit coupling."], "structure": {"cell": {"a": 6.66, "b": 4.019, "c": 7.555, "beta": 90.54}, "sites": [["Ti", "1a", 0, 0, 0], ["Ti", "1a", 0.4758, 0, 0.9179], ["Ti", "1b", 0.557, 0.5, 0.4929], ["Ni", "1a", 0.4134, 0, 0.2603], ["Ni", "1b", 0.6269, 0.5, 0.1464], ["Pd", "1a", 0.8809, 0, 0.6364], ["Pd", "1b", 0.1716, 0.5, 0.777], ["Sb", "1a", 0.281, 0, 0.5724], ["Sb", "1a", 0.7932, 0, 0.3023], ["Sb", "1b", 0.2472, 0.5, 0.1279], ["Sb", "1b", 0.7536, 0.5, 0.8327]], "relaxed_in": "r²SCAN", "starting_structure": "a calculated one from the Open Quantum Materials Database"}, "values": {"mean_charges_e": {"Ti": 1.36, "Ni": -0.44, "Pd": -0.65, "Sb": -0.48}, "charges_of_unlike_sites_e": {"Ti1": 1.33, "Ti2": 1.36, "Ti3": 1.4, "Pd1": -0.57, "Pd2": -0.72, "Sb1": -0.42, "Sb2": -0.34, "Sb3": -0.43, "Sb4": -0.71}, "mean_basin_volumes_Å3": {"Ti": 11.4, "Ni": 13.8, "Pd": 19.8, "Sb": 25.2}}, "ground_state": {"method": "r²SCAN", "program": "our DFT code", "energy_above_hull_meV_per_atom": 134, "magnetic_order": "none"}, "run_times": {"this_property": ["Our DFT code, r²SCAN single point with Bader charges (11 atoms, 450 k-points): 33 s on 16 vCPUs (AMD EPYC)."]}}